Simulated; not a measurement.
{"formula": "KCrS2", "space_group": "R-3m", "property": "lattice thermal conductivity", "of": {"temperature_K": 600}, "method": {"name": "the phonons' Boltzmann equation with three-phonon, four-phonon and isotope scattering but none by spins, and wave-like tunnelling between branches, on forces from r²SCAN", "program": "The DFT code, phono3py 4.13 and FourPhonon 1.3, with our own scripts for the force constants", "known_error": "In our test of r²SCAN near 300 K on 44 crystals that are bonded in three dimensions, it lay typically 13% above single crystals' measured values and 50% above polycrystals', and one in ten was off by a factor of 2. None of those was a metal or a magnet, or held hydrogen."}, "notes": ["The conductivity is a mean over directions, for the perfect lattice as it is at 0 K, whether or not that survives to this temperature.", "The force constants were fitted to the forces in 108 randomly displaced supercells, with Born charges found by perturbation theory with PBEsol+U, on the crystal as relaxed in that, with a U of 2.8 eV on Cr.", "The forces are those of the ferromagnetic state that was calculated, at 0 K. Heat that the spins carry is left out, and so is their scattering of phonons. That scattering would lower the lattice's part, above all where the spins are disordered. In our test at 300 K, MnF₂, MnO and MnTe, and NiO and Fe₂O₃ with a U, came out at 0.7 to 1.4 times their measured conductivities, but Cr₂O₃ at 3.4 times.", "The strongest bonds set the cubic forces' share, which says little of a loosely held atom.", "The carriers' medians are weighted by the heat that each mode carries, and that of the free path needn't be the product of the other two. These medians follow whichever modes still carry the heat, so more scattering can raise them.", "The carriers' speed along a direction is only its part that way, and the figures that name no direction are of the mean.", "Branches are counted from the lowest at each wavevector.", "The phonons' mesh has 3,969 wavevectors, and a listed mode's share of the heat is that of all its equivalent wavevectors together. The modes nearest Γ also stand for the longer waves that the mesh misses, so their shares, and those of the lowest frequencies, depend on the mesh. The four-phonon rates are sampled at random, so the lifetime and share of a mode that is scattered mostly that way can be far off.", "Tunnelling between branches is in the conductivity, and is left out of the shares of the heat and of the medians.", "The heat capacity and the diffusivity too are the vibrations' alone.", "Wavevectors q are in the reciprocal axes of the conventional cell.", "The remaining notes are on the crystal's structure and ground state.", "r²SCAN can choose the wrong magnetic order, or give one to a crystal that really has none."], "caution": "The crystal's structure or ground state is in some doubt; see the notes after the results.", "structure": {"cell": {"a": 3.649, "c": 21.251}, "sites": [["K", "3a", 0, 0, 0], ["Cr", "3b", 0, 0, 0.5], ["S", "6c", 0, 0, 0.2261]], "relaxed_in": "r²SCAN", "starting_structure": "a measured one from the Crystallography Open Database"}, "values": {"conductivity_W_per_m_K": 4.5, "conductivity_by_axis_W_per_m_K": {"a": 5.5, "b": 5.5, "c": 2.5}, "isotopically_pure_conductivity_W_per_m_K": 4.5, "conductivity_in_100_nm_grains_W_per_m_K": 3.8, "conductivity_by_axis_within_one_100_nm_grain_W_per_m_K": {"a": 4.7, "b": 4.7, "c": 2.0}, "frequency_below_which_heat_is_carried_in_100_nm_grains_cm-1": {"50%": 104, "90%": 222}, "percent_of_heat_by_the_lowest_three_branches_in_100_nm_grains": 63, "lattice_thermal_diffusivity_mm2_per_s": 2.3, "isochoric_heat_capacity_MJ_per_m3_K": 1.98, "heat_carriers": {"median_free_path_nm": 11, "median_speed_km_per_s": 3.0, "median_lifetime_ps": 3.3, "percent_of_heat_capacity_that_carries_half_the_heat": 4.1}, "heat_carriers_along_the_best_direction": {"median_speed_km_per_s": 2.3, "median_lifetime_ps": 3.0, "percent_of_heat_capacity_that_carries_half_the_heat": 3.1}, "heat_carriers_along_the_worst_direction": {"median_speed_km_per_s": 1.9, "median_lifetime_ps": 4.5, "percent_of_heat_capacity_that_carries_half_the_heat": 1.0}, "frequency_below_which_heat_is_carried_cm-1": {"50%": 95, "90%": 215}, "percent_of_heat_by_frequency_cm-1": {"0 to 50": 17, "50 to 100": 37, "100 to 150": 19, "150 to 200": 13, "200 to 250": 7, "250 to 300": 3, "over 300": 3}, "percent_of_heat_by_branch": {"1": 24, "2": 24, "3": 20, "4": 6, "5": 10, "6": 9, "7 to 12": 7}, "modes_that_carry_the_most_heat": [{"branch": 3, "at": "q = (1/21, 0, 0)", "equivalent_wavevectors": 6, "frequency_cm-1": 32, "speed_km_per_s": 6.4, "lifetime_ps": 18, "percent_of_heat": 2.4}, {"branch": 1, "at": "q = (0, 1/21, 1/3)", "equivalent_wavevectors": 6, "frequency_cm-1": 26, "speed_km_per_s": 3.8, "lifetime_ps": 43, "percent_of_heat": 1.9}, {"branch": 2, "at": "q = (1/21, 0, 1/3)", "equivalent_wavevectors": 6, "frequency_cm-1": 25, "speed_km_per_s": 3.7, "lifetime_ps": 45, "percent_of_heat": 1.8}, {"branch": 2, "at": "q = (1/21, 0, 0)", "equivalent_wavevectors": 6, "frequency_cm-1": 19, "speed_km_per_s": 4.0, "lifetime_ps": 22, "percent_of_heat": 1.1}, {"branch": 3, "at": "q = (0, 0, 1/3)", "equivalent_wavevectors": 2, "frequency_cm-1": 30, "speed_km_per_s": 5.7, "lifetime_ps": 25, "percent_of_heat": 1.1}, {"branch": 3, "at": "q = (2/21, 1/21, 0)", "equivalent_wavevectors": 12, "frequency_cm-1": 81, "speed_km_per_s": 5.7, "lifetime_ps": 6.5, "percent_of_heat": 0.9}, {"branch": 3, "at": "q = (0, 1/21, 1/3)", "equivalent_wavevectors": 6, "frequency_cm-1": 40, "speed_km_per_s": 5.4, "lifetime_ps": 8.8, "percent_of_heat": 0.8}, {"branch": 1, "at": "q = (1/21, 0, 1/3)", "equivalent_wavevectors": 6, "frequency_cm-1": 21, "speed_km_per_s": 2.9, "lifetime_ps": 30, "percent_of_heat": 0.8}], "heat_capacity_weighted_anharmonic_linewidth_percent_of_frequency": 2.5, "cubic_forces_at_classical_thermal_displacements_percent_of_harmonic": 24, "four_phonon_percent_of_heat_carrying_phonons_scattering": 16, "tunnelling_percent_of_conductivity": 4}, "ground_state": {"method": "r²SCAN", "program": "dft", "energy_above_hull_meV_per_atom": 0, "magnetic_order": "ferromagnetic", "kind_of_order_is_decided_in_this_method": false}, "notes_on_the_results": {"notes": ["The conductivity would be 22% higher without four-phonon scattering, and 5% lower in the relaxation-time approximation.", "Our own correction for the longest sound waves, which phono3py's mesh samples poorly, gives 5% of the conductivity.", "The grains' walls are taken to scatter every phonon. The conductivity in grains includes 0.19 W/(m K) of tunnelling, which was calculated again with the walls' scattering added to the modes' widths. The values by axis within one grain include tunnelling.", "Tunnelling isn't calculated again for the mean values without four-phonon scattering and with one isotope of each element, but is held at 0.19 W/(m K).", "By the fitted force constants, the lowest optical mode at Γ is 119 cm⁻¹, moving the atoms mostly perpendicular to c, with 74% of its kinetic energy on K and 18% on Cr; and the lowest mode of the waves that double the cell, at q = (0, 0, 3/2), is 62 cm⁻¹, moving the atoms mostly perpendicular to c, with 50% of its kinetic energy on Cr and 50% on S. A mode can be low because its atoms are heavy, so these shares needn't show which atom is held most loosely.", "A separate calculation of its harmonic spectrum, by frozen waves, found no imaginary mode at its own wavevectors.", "The remaining notes are on the crystal's structure and ground state.", "The magnetic order is undecided, since the lowest states are too close to rank with confidence.", "The gap depends on the order: in r²SCAN and on the same k-points, another state, with opposed spins and no net moment, has a gap that is 0.19 eV wider.", "Without a U, the gap in r²SCAN of a compound with moments on an open d shell can be several times too narrow."]}, "run_times": {"this_property": ["Drawing of randomly displaced supercells: 1 s on 4 vCPUs (AMD EPYC).", "r²SCAN single point, 84 runs (spin-polarised): from 6 s (20 atoms, 18 k-points) to 30 s (32 atoms, 3×3×3 k-mesh) on 16 vCPUs (AMD EPYC), summing to 18 min.", "r²SCAN single point, 28 runs (spin-polarised): from 13 s (16 atoms, 20 k-points) to 40 s (28 atoms, 2×2×2 k-mesh) on 4 vCPUs, summing to 11 min.", "PBEsol+U single point, 2 runs (4 atoms, spin-polarised): 5 s (128 k-points) and 6 s (500 k-points) on 4 vCPUs.", "PBEsol+U relaxation (4 atoms, 128 k-points, spin-polarised, 5 steps): 9 s on 4 vCPUs (Intel Xeon).", "PBEsol+U single point with band energies, 3 runs (4 atoms, 500 k-points, spin-polarised): from 6 s (bands at 43 k-points) to 10 s (bands at 95 k-points) on 4 vCPUs (AMD EPYC), summing to 23 s.", "PBEsol+U DFPT permittivity and Born charges with their ground state (4 atoms, 242 k-points, further k-points of its own for the field's response, spin-polarised): 24 s on 4 vCPUs (Intel Xeon).", "phono3py and FourPhonon, phonon Boltzmann transport with three-phonon scattering and randomly sampled four-phonon processes, after a fit of force constants to given forces (4 atoms, 3,969 three-phonon q-points): 5.7 min on 16 vCPUs (AMD EPYC).", "Together these used 7.1 vCPU-hours."]}}